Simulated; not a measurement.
{"material": "amorphous SiO₂/largely crystalline HfO₂ with an oxide layer of 75% Ta and 25% Mo", "family": "dipole layers between amorphous silica and largely crystalline hafnia", "design": {"dopant": "Mo", "codopant": "Ta", "share": 75}, "added_cations_1e14_per_cm2": {"Mo": 1.81, "Ta": 5.44}, "method": "Learned potentials made this structure. NEP89 quenched the two films, and PET-MAD relaxed them, and then, with every mass set to 25 u, melted the middle of the stack at 5000 K, held it at 3200 K for 4.5 ps, cooled it to 1400 K in 9 ps and then to 100 K, and relaxed it. r²SCAN at 500 eV (PAW, Γ point, dipole correction) then relaxed it for up to 12 steps, towards 0.12 eV/Å. Atoms tagged 0 stayed where the potentials put them, and those tagged 2 moved as one body. The undoped stacks' and crystalline oxides' values were calculated beforehand in the DFT code, with the same PAW files. A threshold shift is the vacuum step of a blank, which is the same stack with a layer of HfO₂, less this stack's.", "check_against_measurements": "This method missed its check: for six elements, differences between mean shifts were 0.32 V off, where 0.25 was allowed and predicting no change gives 0.44. That supports a large change's direction, and not its size. The other quantities are unchecked. No measured shift was compared for Mo.", "limits": "There is no silicon channel, gate metal or fixed charge, and the layer was put at the interface by hand. The potentials have no explicit long-range electrostatics. PET-MAD's energies favour large dipoles more than r²SCAN's do, so it probably exaggerates differences between layers. The slab's free faces can set its gap. The melt's height is fixed by an assumed volume for each oxide, which the added thickness mostly repeats.", "note": "This is one small glass. Its step scatters from glass to glass by 0.6 to 1.2 V, depending on the layer, so only the mean of many is a prediction. A state's shares are as the DFT code divides it among the atoms, and another division would give other shares.", "zero_of_the_shifts": "The blank only adds HfO₂ to HfO₂, which should shift nothing, yet its vacuum step lies 0.26 ± 0.05 V from that of the stack with no layer, for an unknown cause. So the zero of these shifts is unsure by about that much, and those from the blank were mostly more negative than the measured ones.", "threshold_shift_of_all_cells_V": {"mean": -0.332, "standard_error": 0.071, "cells": 123, "mean_from_the_stack_with_no_layer": -0.061}, "r2SCAN": {"vacuum_step_hafnia_less_silica_eV": -0.097, "slab_gap_eV": 0.849, "highest_filled_state_shares": {"O": 0.95, "Si": 0.0, "Hf": 0.05, "Mo": 0.0, "Ta": 0.0}, "lowest_empty_state_shares": {"O": 0.34, "Si": 0.03, "Hf": 0.0, "Mo": 0.62, "Ta": 0.01}, "threshold_shift_V": -1.764, "largest_force_left_eV_per_angstrom": 0.117, "dopants": {"Mo": {"effective_coordination_number": 4.44, "oxygen_bond_angstrom": 1.822, "share_of_its_oxygens_on_Si": 0.4, "share_of_its_oxygens_on_Hf": 0.0}, "Ta": {"effective_coordination_number": 5.12, "oxygen_bond_angstrom": 1.942, "share_of_its_oxygens_on_Si": 0.27, "share_of_its_oxygens_on_Hf": 0.42}}, "Si_O_Si_bridges": 42, "oxygens_on_one_Si": 12, "O_O_bonds": 0}, "structure_from_the_learned_potentials": {"cell_angstrom": [10.5, 10.5, 30.0], "elements": "O O O O Si O Si O O O O O Si O O Si Si Si O Si Si O O O Si O Si O O Si O O O Si O O O O O Si Si O O Si O O O O O Si Si O O O O O O Si Si O Si O O O Si Si O O Si O O Si O Hf Hf O O O O O O O O O O O O Hf O O Hf Hf O O O Hf Hf O O Hf O Hf Hf O Hf Hf Hf Hf O O Hf O Hf O O O O O O O O O O Hf O O O O Hf Hf Hf Hf O O O O Hf O Hf O O Hf O O O O Mo O O O O Mo O O O O O Ta Ta O Ta O O Ta O Ta O Ta O O O O O", "tags": "01001111001000010100011011110001001000001110110010001011111100011010110121211222221112211222122211121112112111222212111121112122211212222221211111111111111111111111111111111", "positions_angstrom": [[7.958, 3.794, 7.623], [5.934, 8.346, 10.0], [5.118, 6.359, 5.323], [9.864, 5.05, 6.072], [2.923, 9.658, 9.555], [0.878, 2.856, 9.763], [4.623, 4.174, 10.2], [10.39, 0.274, 9.919], [9.252, 0.925, 7.774], [0.346, 1.408, 5.641], [6.425, 1.135, 12.09], [6.62, 9.999, 7.637], [1.799, 3.466, 8.585], [5.679, 4.941, 7.411], [5.818, 0.955, 5.464], [8.124, 7.603, 12.033], [1.825, 1.175, 6.319], [6.222, 6.746, 10.233], [1.164, 7.209, 6.53], [4.845, 2.131, 6.014], [5.746, 4.946, 5.779], [6.064, 3.602, 9.661], [9.068, 0.337, 12.502], [1.703, 10.051, 6.324], [0.927, 1.381, 10.454], [2.932, 9.109, 13.278], [9.048, 5.175, 16.877], [2.497, 5.498, 18.653], [5.318, 7.782, 7.652], [0.31, 5.913, 7.104], [3.46, 8.271, 5.978], [8.77, 6.578, 16.059], [8.858, 8.914, 8.803], [5.643, 9.071, 8.586], [3.107, 8.532, 10.719], [2.117, 8.838, 8.403], [7.311, 4.863, 5.314], [4.976, 3.59, 5.262], [1.847, 2.175, 7.607], [2.095, 8.552, 6.804], [8.861, 7.336, 9.214], [7.451, 9.075, 12.032], [7.837, 0.418, 10.102], [9.296, 1.217, 6.145], [6.879, 6.597, 11.714], [3.28, 3.829, 9.317], [4.357, 10.012, 8.904], [9.771, 6.56, 8.129], [7.436, 6.519, 9.148], [6.4, 3.652, 8.095], [5.002, 7.804, 6.052], [8.697, 2.614, 5.568], [9.217, 7.376, 10.822], [8.28, 0.032, 5.595], [0.58, 1.805, 11.974], [7.192, 8.614, 14.986], [4.901, 5.794, 10.188], [9.035, 0.0, 9.088], [10.235, 1.188, 13.215], [3.614, 6.617, 12.7], [6.719, 10.214, 5.999], [3.318, 1.574, 5.741], [5.481, 2.404, 7.524], [4.63, 3.507, 11.726], [8.578, 7.765, 14.978], [8.514, 4.124, 6.126], [2.325, 0.537, 10.198], [6.064, 8.851, 5.375], [7.656, 0.154, 11.707], [1.446, 5.64, 14.773], [1.253, 4.799, 7.836], [2.8, 8.012, 12.177], [6.251, 2.559, 22.914], [6.094, 7.975, 19.217], [7.716, 2.557, 24.307], [6.87, 2.35, 19.575], [10.166, 4.208, 21.105], [0.998, 6.059, 22.917], [0.998, 9.564, 22.914], [1.001, 2.562, 22.924], [8.974, 9.572, 22.716], [3.762, 7.813, 24.673], [7.69, 4.431, 20.672], [4.969, 7.736, 21.028], [5.247, 6.048, 19.023], [6.568, 4.305, 24.736], [3.725, 9.574, 22.717], [0.362, 0.826, 19.237], [6.239, 3.243, 16.475], [3.76, 4.311, 24.683], [5.138, 7.808, 23.207], [7.721, 6.056, 24.305], [6.94, 3.186, 13.667], [1.323, 7.812, 24.726], [8.976, 2.56, 22.724], [5.132, 0.81, 23.206], [6.378, 4.31, 19.168], [5.932, 9.865, 19.948], [6.254, 1.061, 14.645], [10.382, 0.812, 23.209], [4.208, 0.882, 20.958], [3.434, 8.348, 16.787], [3.724, 9.47, 20.532], [6.574, 7.807, 24.732], [3.724, 5.98, 20.512], [6.933, 0.536, 18.688], [7.721, 9.561, 24.303], [3.601, 2.711, 20.504], [2.512, 7.597, 20.664], [10.338, 1.169, 21.135], [2.47, 6.059, 24.303], [6.248, 9.559, 22.917], [2.469, 2.561, 24.311], [9.008, 4.311, 24.68], [1.947, 2.3, 19.404], [1.317, 0.809, 24.735], [4.529, 3.154, 18.588], [4.544, 9.496, 15.463], [2.412, 4.39, 20.89], [7.788, 0.897, 16.564], [9.008, 0.809, 24.681], [10.15, 7.778, 21.15], [4.989, 4.27, 20.948], [8.976, 6.069, 20.659], [6.565, 0.81, 24.732], [2.04, 9.394, 15.768], [3.759, 0.812, 24.679], [1.32, 4.313, 24.738], [10.386, 7.812, 23.204], [8.773, 2.524, 20.59], [0.857, 7.945, 19.626], [10.384, 4.309, 23.212], [7.745, 7.334, 19.89], [8.975, 6.062, 22.72], [9.013, 7.813, 24.673], [3.728, 6.057, 22.72], [2.47, 9.564, 24.301], [3.726, 2.564, 22.725], [5.133, 4.306, 23.211], [0.023, 6.079, 19.365], [6.249, 6.055, 22.921], [0.908, 4.184, 19.502], [6.702, 9.138, 17.557], [10.138, 9.18, 18.5], [1.29, 7.22, 12.239], [4.548, 3.139, 14.521], [5.322, 2.425, 13.104], [1.496, 7.751, 17.461], [3.573, 6.519, 16.182], [4.072, 8.627, 18.594], [3.966, 1.081, 13.165], [2.008, 5.751, 13.108], [0.197, 4.988, 17.129], [8.033, 5.075, 18.133], [9.389, 2.015, 14.315], [8.738, 0.672, 19.389], [0.989, 0.524, 14.03], [2.109, 5.447, 16.805], [4.499, 2.57, 16.72], [2.905, 3.835, 16.562], [7.775, 2.437, 15.288], [8.807, 7.241, 13.46], [9.988, 2.819, 18.988], [2.809, 0.195, 14.413], [1.797, 4.315, 12.275], [6.32, 10.074, 15.858], [8.689, 3.947, 15.894], [0.351, 9.376, 16.761], [5.294, 0.873, 17.306], [1.847, 9.917, 19.753], [9.679, 8.904, 15.377], [3.241, 1.358, 15.801], [0.496, 0.652, 17.116]]}, "structure_after_r2SCAN": {"cell_angstrom": [10.5, 10.5, 30.0], "elements": "O O O O Si O Si O O O O O Si O O Si Si Si O Si Si O O O Si O Si O O Si O O O Si O O O O O Si Si O O Si O O O O O Si Si O O O O O O Si Si O Si O O O Si Si O O Si O O Si O Hf Hf O O O O O O O O O O O O Hf O O Hf Hf O O O Hf Hf O O Hf O Hf Hf O Hf Hf Hf Hf O O Hf O Hf O O O O O O O O O O Hf O O O O Hf Hf Hf Hf O O O O Hf O Hf O O Hf O O O O Mo O O O O Mo O O O O O Ta Ta O Ta O O Ta O Ta O Ta O O O O O", "tags": "01001111001000010100011011110001001000001110110010001011111100011010110121211222221112211222122211121112112111222212111121112122211212222221211111111111111111111111111111111", "positions_angstrom": [[7.958, 3.794, 7.623], [5.949, 8.362, 9.996], [5.118, 6.359, 5.323], [9.864, 5.05, 6.072], [2.919, 9.677, 9.555], [0.855, 2.862, 9.739], [4.624, 4.199, 10.199], [10.425, 0.253, 9.905], [9.252, 0.925, 7.774], [0.346, 1.408, 5.641], [6.485, 1.246, 12.09], [6.62, 9.999, 7.637], [1.799, 3.466, 8.585], [5.679, 4.941, 7.411], [5.818, 0.955, 5.464], [8.131, 7.685, 12.043], [1.825, 1.175, 6.319], [6.235, 6.769, 10.257], [1.164, 7.209, 6.53], [4.845, 2.131, 6.014], [5.746, 4.946, 5.779], [6.06, 3.617, 9.656], [9.097, 0.387, 12.543], [1.703, 10.051, 6.324], [0.932, 1.392, 10.44], [2.986, 9.242, 13.327], [9.058, 5.367, 16.861], [2.52, 5.723, 18.656], [5.318, 7.782, 7.652], [0.31, 5.913, 7.104], [3.46, 8.271, 5.978], [8.773, 6.772, 16.059], [8.858, 8.914, 8.803], [5.643, 9.071, 8.586], [3.078, 8.588, 10.75], [2.117, 8.838, 8.403], [7.311, 4.863, 5.314], [4.976, 3.59, 5.262], [1.847, 2.175, 7.607], [2.095, 8.552, 6.804], [8.868, 7.339, 9.228], [7.458, 9.154, 12.006], [7.883, 0.474, 10.11], [9.296, 1.217, 6.145], [6.889, 6.664, 11.742], [3.276, 3.846, 9.314], [4.357, 10.012, 8.904], [9.771, 6.56, 8.129], [7.448, 6.517, 9.173], [6.4, 3.652, 8.095], [5.002, 7.804, 6.052], [8.697, 2.614, 5.568], [9.222, 7.404, 10.834], [8.28, 0.032, 5.595], [0.59, 1.835, 11.947], [7.207, 8.804, 15.02], [4.918, 5.818, 10.187], [9.054, 0.001, 9.096], [10.265, 1.271, 13.228], [3.502, 6.692, 12.7], [6.719, 10.214, 5.999], [3.318, 1.574, 5.741], [5.481, 2.404, 7.524], [4.61, 3.581, 11.724], [8.601, 7.968, 14.992], [8.514, 4.124, 6.126], [2.34, 0.579, 10.159], [6.064, 8.851, 5.375], [7.694, 0.236, 11.724], [1.398, 5.736, 14.776], [1.253, 4.799, 7.836], [2.772, 8.149, 12.239], [6.25, 2.85, 22.952], [6.11, 8.235, 19.269], [7.715, 2.847, 24.345], [6.867, 2.614, 19.621], [10.169, 4.493, 21.143], [0.997, 6.35, 22.956], [0.998, 9.854, 22.952], [1.0, 2.853, 22.962], [8.973, 9.863, 22.754], [3.761, 8.104, 24.711], [7.706, 4.718, 20.672], [4.986, 8.015, 21.061], [5.259, 6.324, 19.056], [6.567, 4.595, 24.774], [3.724, 9.864, 22.756], [0.386, 1.116, 19.27], [6.293, 3.438, 16.436], [3.76, 4.602, 24.722], [5.137, 8.098, 23.246], [7.72, 6.347, 24.344], [7.001, 3.32, 13.634], [1.322, 8.103, 24.764], [8.976, 2.851, 22.763], [5.131, 1.1, 23.244], [6.393, 4.581, 19.19], [5.951, 10.138, 19.978], [6.296, 1.246, 14.66], [10.381, 1.103, 23.247], [4.215, 1.167, 20.978], [3.43, 8.564, 16.846], [3.734, 9.756, 20.57], [6.573, 8.098, 24.77], [3.736, 6.262, 20.56], [6.953, 0.813, 18.73], [7.72, 9.852, 24.341], [3.62, 2.994, 20.541], [2.521, 7.869, 20.684], [10.349, 1.453, 21.158], [2.47, 6.35, 24.341], [6.247, 9.849, 22.956], [2.468, 2.851, 24.35], [9.007, 4.602, 24.718], [1.968, 2.582, 19.44], [1.316, 1.1, 24.773], [4.558, 3.404, 18.581], [4.552, 9.707, 15.503], [2.423, 4.677, 20.933], [7.816, 1.094, 16.568], [9.007, 1.099, 24.719], [10.151, 8.063, 21.177], [4.996, 4.547, 20.968], [9.006, 6.349, 20.708], [6.564, 1.1, 24.77], [2.073, 9.658, 15.861], [3.758, 1.103, 24.718], [1.319, 4.604, 24.776], [10.385, 8.103, 23.242], [8.78, 2.802, 20.63], [0.86, 8.224, 19.665], [10.384, 4.6, 23.25], [7.783, 7.56, 19.837], [8.974, 6.353, 22.758], [9.012, 8.104, 24.712], [3.727, 6.348, 22.758], [2.468, 9.855, 24.34], [3.724, 2.855, 22.764], [5.132, 4.596, 23.249], [0.041, 6.351, 19.394], [6.248, 6.346, 22.959], [0.923, 4.461, 19.562], [6.725, 9.384, 17.599], [10.131, 9.443, 18.528], [1.211, 7.472, 12.337], [4.609, 3.301, 14.506], [5.376, 2.54, 13.115], [1.5, 8.024, 17.518], [3.526, 6.755, 16.169], [4.084, 8.884, 18.633], [4.043, 1.199, 13.193], [1.855, 5.909, 13.094], [0.2, 5.226, 17.146], [8.021, 5.253, 18.087], [9.428, 2.145, 14.292], [8.754, 0.955, 19.406], [1.046, 0.653, 14.035], [2.121, 5.642, 16.82], [4.552, 2.796, 16.726], [2.954, 4.058, 16.549], [7.825, 2.62, 15.276], [8.815, 7.398, 13.482], [10.0, 3.106, 19.033], [2.873, 0.357, 14.463], [1.522, 4.508, 12.236], [6.345, 10.272, 15.898], [8.752, 4.138, 15.851], [0.346, 9.632, 16.797], [5.322, 1.106, 17.31], [1.861, 10.197, 19.778], [9.717, 9.092, 15.378], [3.27, 1.601, 15.786], [0.501, 0.91, 17.139]]}, "run_times": ["melt and quench of 2 cells with the learned potential PET-MAD, 64 runs (173 atoms): 2,261 to 5,002 s each on 4 vCPUs (AMD EPYC, Intel Xeon).", "r²SCAN relaxation, 128 runs (173 atoms): 143 to 1,154 s each on 16 vCPUs (AMD EPYC, Intel Xeon).", "HSE06 single point, 4 runs (173 atoms): 465 to 1,065 s each on 16 vCPUs (AMD EPYC, Intel Xeon)."]}